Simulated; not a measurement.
{"formula": "LiHoO2", "space_group": "P2_1/c", "property": "electric field gradients and quadrupole couplings", "method": {"name": "r²SCAN", "program": "our DFT code", "known_error": "In our tests on 74 crystals, 83 quadrupole couplings of various elements lay typically 10% from the measured ones, and within 25% four times in five, though small ones can be far off."}, "notes": ["The gradients are for atoms at rest. Vzz is the tensor's principal value of largest size. A coupling is the size of eQVzz/h, for the isotope's tabulated quadrupole moment Q (Stone, IAEA, INDC(NDS)-0833, 2021). A site's number counts its element's sites in the structure's order.", "Any hyperfine field from the 4f moments of Ho is left out.", "The remaining notes are on the crystal's structure and ground state.", "A real form can lie above another if it is made at high pressure or temperature. DFT can also misrank two forms, as r²SCAN puts rutile above anatase, and hcp Co above bcc.", "Ho is calculated as trivalent, with its 4f electrons held in the core, so their moment and levels are left out. Its PAW file is pslibrary's, regenerated with an added f projector that was set by agreement with VASP.", "The gap in r²SCAN is usually too narrow, but the 4f levels that are left out, above all Pr's and Tb's, can really lie inside a wide gap, and make the real one narrower still."], "caution": "Some of these results are doubtful; see the notes after them.", "structure": {"cell": {"a": 6.144, "b": 6.086, "c": 6.236, "beta": 119.42}, "sites": [["Li", "4e", 0.2062, 0.157, 0.432], ["Ho", "4e", 0.2676, 0.6311, 0.5231], ["O", "4e", 0.0474, 0.6079, 0.7364], ["O", "4e", 0.4869, 0.1742, 0.1509]], "relaxed_in": "r²SCAN", "starting_structure": "a calculated one from the Materials Project"}, "values": {"sites": {"Li": {"Vzz_1e21_V_per_m2": 0.36, "asymmetry": 0.91, "Vzz_axis": "at 87° to its shortest bond (to O)", "isotope": "7Li", "quadrupole_coupling_size_MHz": 0.346, "highest_NQR_line_MHz": 0.195}, "Ho": {"Vzz_1e21_V_per_m2": null}, "O1": {"Vzz_1e21_V_per_m2": -1.58, "asymmetry": 0.53, "isotope": "17O", "quadrupole_coupling_size_MHz": 0.977, "highest_NQR_line_MHz": 0.279}, "O2": {"Vzz_1e21_V_per_m2": -1.63, "asymmetry": 0.79, "isotope": "17O", "quadrupole_coupling_size_MHz": 1.01, "highest_NQR_line_MHz": 0.277}}}, "ground_state": {"method": "r²SCAN", "program": "our DFT code", "energy_above_hull_meV_per_atom": 13, "magnetic_order_without_4f_moments": "none"}, "notes_on_the_results": {"notes": ["In 10²¹ V/m², Vzz comes out as +3.36 (asymmetry 0.84) at Ho. That isn't given as a value, since the 4f electrons are frozen as a round shell, which leaves out their own gradient.", "Where the asymmetry is near 1, Vzz's sign and axis say little.", "The remaining notes are on the crystal's structure and ground state.", "The crystal lies 13 meV per atom above another structure of this formula, one built by analogy with a form of LiDyO₂, in space group Pnma."]}, "run_times": {"this_property": ["Our DFT code, r²SCAN single point with electric field gradients (16 atoms, 180 k-points): 6 s on 16 vCPUs (AMD EPYC)."]}}